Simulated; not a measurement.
{"series": "Capture at the (+3/+2) level of Al_Ga in wurtzite GaN, alone and with a neighbouring defect", "what_changes": "the neighbour", "about": "These values are gathered from the members' own records, and the series may have further members that aren't given here. A pair of members is compared in the methods that have both. The methods disagree on it if two put it in opposite orders, each by more than any stated margin, and it's otherwise too close to tell if one is within that margin. Signs are counted likewise. A percentage is null where the mean size is within the margin. Agreement between methods doesn't show that they're right.", "quantities": [{"quantity": "the level above the valence band, in eV", "methods_and_checks": ["DFT, in supercells of 120 to 224 sites, with the screened hybrid HSE06, r²SCAN with 1/ε∞ of exact exchange (DD-r²SCAN), the middle-range hybrid HISS and plain r²SCAN. Each has its own band edges and its own curves, along the line between the two charges' minima. A small v is a vacancy. HSE06's levels passed their lab check, missing 55 measured ones, mostly in Si, Ge and GaN, by 0.13 eV on average (10% of the gap), while HISS's and r²SCAN's failed it. HSE06's differences within a host missed by 0.14 eV, nearly their own mean size, its only three in oxides were about 0.4 eV too shallow, and no gate oxide or silicon nitride was checked."], "members": [{"member": "Al_Ga–v_N", "note": "+2 is never the stable charge. Its own record has further notes.", "HSE06": 0.63, "DD-r²SCAN": 0.84, "HISS": 1.07, "r²SCAN": 0.02}, {"member": "Al_Ga–N_i", "note": "Its own record has further notes. It's outside the gap in r²SCAN.", "HSE06": 0.14, "DD-r²SCAN": 0.26, "HISS": 0.34, "r²SCAN": -0.32}], "agreement": {"margin": 0.03, "all methods": {"on_each_member's_sign": {"agree": 0, "disagree": 1, "too_close_to_tell": 1}, "on_each_pair's_order": {"agree": 1, "disagree": 0}}, "DD-r²SCAN against HSE06": {"on_each_member's_sign": {"agree": 2, "disagree": 0}, "on_each_pair's_order": {"agree": 1, "disagree": 0}, "mean_difference": 0.165, "mean_absolute_difference_as_percent_of_the_mean_size": 42.9, "mean_absolute_difference_in_changes_between_members_as_percent_of_their_mean_size": 18.4}, "HISS against HSE06": {"on_each_member's_sign": {"agree": 2, "disagree": 0}, "on_each_pair's_order": {"agree": 1, "disagree": 0}, "mean_difference": 0.32, "mean_absolute_difference_as_percent_of_the_mean_size": 83.1, "mean_absolute_difference_in_changes_between_members_as_percent_of_their_mean_size": 49.0}, "r²SCAN against HSE06": {"on_each_member's_sign": {"agree": 0, "disagree": 1, "too_close_to_tell": 1}, "on_each_pair's_order": {"agree": 1, "disagree": 0}, "mean_difference": -0.535, "mean_absolute_difference_as_percent_of_the_mean_size": 139.0, "mean_absolute_difference_in_changes_between_members_as_percent_of_their_mean_size": 30.6}}}, {"quantity": "the mean of the two charges' relaxation energies, in eV", "methods_and_checks": ["DFT, in supercells of 120 to 224 sites, with the screened hybrid HSE06, r²SCAN with 1/ε∞ of exact exchange (DD-r²SCAN), the middle-range hybrid HISS and plain r²SCAN. Each has its own band edges and its own curves, along the line between the two charges' minima. A small v is a vacancy. These missed their lab check: 20 in HSE06, mostly in GaN, were too large by 0.17 eV on average (53% of their mean), as an offset and not a factor, though changes within a host were good to 28%."], "members": [{"member": "Al_Ga–v_N", "note": "+2 is never the stable charge. Its own record has further notes.", "HSE06": 0.98, "DD-r²SCAN": 0.99, "HISS": 1.04, "r²SCAN": 0.89}, {"member": "Al_Ga–N_i", "note": "Its own record has further notes.", "HSE06": 1.16, "DD-r²SCAN": 1.16, "HISS": 1.36, "r²SCAN": 0.88}], "agreement": {"margin": 0.03, "all methods": {"on_each_member's_sign": {"agree": 2, "disagree": 0}, "on_each_pair's_order": {"agree": 0, "disagree": 0, "too_close_to_tell": 1}}, "DD-r²SCAN against HSE06": {"on_each_member's_sign": {"agree": 2, "disagree": 0}, "on_each_pair's_order": {"agree": 1, "disagree": 0}, "mean_difference": 0.005, "mean_absolute_difference_as_percent_of_the_mean_size": 0.5, "mean_absolute_difference_in_changes_between_members_as_percent_of_their_mean_size": 5.6}, "HISS against HSE06": {"on_each_member's_sign": {"agree": 2, "disagree": 0}, "on_each_pair's_order": {"agree": 1, "disagree": 0}, "mean_difference": 0.13, "mean_absolute_difference_as_percent_of_the_mean_size": 12.1, "mean_absolute_difference_in_changes_between_members_as_percent_of_their_mean_size": 77.8}, "r²SCAN against HSE06": {"on_each_member's_sign": {"agree": 2, "disagree": 0}, "on_each_pair's_order": {"agree": 0, "disagree": 0, "too_close_to_tell": 1}, "mean_difference": -0.185, "mean_absolute_difference_as_percent_of_the_mean_size": 17.3, "mean_absolute_difference_in_changes_between_members_as_percent_of_their_mean_size": 105.6}}}, {"quantity": "the classical barrier to capturing a hole, in eV, where the level is in the gap and the curves give one under 2.5", "methods_and_checks": ["DFT, in supercells of 120 to 224 sites, with the screened hybrid HSE06, r²SCAN with 1/ε∞ of exact exchange (DD-r²SCAN), the middle-range hybrid HISS and plain r²SCAN. Each has its own band edges and its own curves, along the line between the two charges' minima. A small v is a vacancy. These missed their lab check: half of 16 in HSE06 were 0.12 to 2.3 eV where the measured activation energy is under 0.09, so a high one doesn't show that the real capture is slow."], "members": [{"member": "Al_Ga–v_N", "note": "+2 is never the stable charge. Its own record has further notes.", "HSE06": 0.03, "DD-r²SCAN": 0.0, "HISS": 0.0}, {"member": "Al_Ga–N_i", "note": "Its own record has further notes."}]}]}